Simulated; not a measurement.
{"formula": "CrI2Cl", "space_group": "C2/m", "property": "one free layer's structure and bands, and the energy to peel it off the crystal", "method": {"name": "r²SCAN+U+rVV10 (U = 1 eV on Cr), with HSE06 for the gap that is marked so", "program": "dft", "known_error": "Layers with moments or a Hubbard U are all but untested against measurement, and in our tests of r²SCAN+rVV10 on others its exfoliation energies lay within the wide scatter of measurements for three crystals and 35% under the one measurement for a fourth, the gaps of 11 monolayers were on average a fifth narrower than tunnelling spectra give on a substrate (which itself narrows them), and the ionisation energies of three dichalcogenides were within 0.15 eV of the usual values on a substrate, so that with the narrow gaps their affinities came out 0.4 to 0.6 eV too large, while wide-gap BN's ionisation energy was 1.5 eV too small. Those tests were all without HSE06."}, "notes": ["Here k is in the reciprocal vectors of the layer's cell.", "The layer's gap and levels depend on the Hubbard U, and on the program: in our tests on three such layers, two programs' gaps differed by 0.03 to 0.5 eV.", "The layer's other figures leave out spin–orbit coupling.", "The free layer keeps the order of spins that it has within the crystal, and no other was tried.", "The shortest contact between the crystal's layers is I–I.", "The layer was relaxed with about 14 Å of vacuum between its images, keeping its symmetry, and wasn't tested for distortions or unstable vibrations. Its cell is converged to about 0.3% by its stress, with any steps made between relaxations in fixed cells.", "The space group and the ground state are the bulk crystal's, as are the sizes of the errors in the later notes, though their warnings about the method hold for the layer too.", "The remaining notes are on the crystal's structure and ground state.", "In our tests on five chlorides and bromides, the gap in r²SCAN with a U was up to 1.5 eV too narrow.", "r²SCAN+U+rVV10 can choose the wrong magnetic order, or give one to a crystal that really has none."], "caution": "Some of these results are doubtful; see the notes after them.", "values": {"exfoliation_energy_meV_per_Å2": 11.8, "exfoliation_energy_meV_per_atom": 56, "exfoliation_energy_from_a_better_stacking_meV_per_Å2": 12.8, "layer_band_gap_eV": 1.54, "layer_gap_is_direct": null, "layer_least_direct_gap_within_one_spin_eV": 1.56, "layer_least_direct_gap_at": "k = (0.5, −0.5)", "layer_band_gap_hse06_eV": 2.21, "layer_band_gap_with_spin_orbit_eV": 1.47, "layer_ionisation_energy_eV": 6.35, "layer_electron_affinity_eV": 4.81, "layer_magnetic_order": "ferromagnetic", "layer_net_moment_μB_per_formula_unit": 3.0, "layer_thickness_between_outermost_nuclei_Å": 3.16, "layer_strain_when_freed_percent": 0.0, "layer_spacing_in_the_crystal_Å": 6.59, "shortest_contact_between_layers_Å": 4.0}, "structure": {"free_layer": {"layer_group_in_its_standard_setting": "c2/m11", "cell": {"a": 6.555, "b": 6.555, "gamma": 117.31}, "columns": ["element", "x", "y", "height_Å", "moment_within_its_sphere_μB"], "atoms": [["Cr", 0.1572, 0.8428, 0.0, 2.91], ["Cr", 0.8428, 0.1572, 0.0, 2.91], ["I", 0.15, 0.5012, -1.582, -0.1], ["I", 0.5012, 0.15, -1.582, -0.1], ["I", 0.4988, 0.85, 1.582, -0.1], ["I", 0.85, 0.4988, 1.582, -0.1], ["Cl", 0.8679, 0.8679, -1.318, -0.03], ["Cl", 0.1321, 0.1321, 1.318, -0.03]], "relaxed_in": "r²SCAN+U+rVV10 (U = 1 eV on Cr)"}, "bulk_crystal": {"cell": {"a": 6.819, "b": 11.196, "c": 6.928, "beta": 107.95}, "sites": [["Cr", "4g", 0, 0.157, 0], ["I", "8j", 0.2471, 0.3258, 0.2375], ["Cl", "4i", 0.1933, 0, 0.2036]], "relaxed_in": "r²SCAN+U+rVV10 (U = 1 eV on Cr)", "starting_structure": "a calculated one from the Open Quantum Materials Database"}}, "ground_state": {"method": "r²SCAN+U+rVV10", "program": "dft", "energy_above_hull_meV_per_atom": 21, "magnetic_order": "ferromagnetic", "kind_of_order_is_decided_in_this_method": false}, "notes_on_the_results": {"notes": ["By an estimate from runs of rigid layers, the crystal would gain 1.0 meV/Å² by sliding its layers to another stacking.", "The layer's gap comes out indirect, with its valence top at k = (0.5, −0.5) and its conduction bottom at a point near k = (0.29, 0.29), but by under 0.1 eV, too little for the method to settle.", "In HSE06, by the DFT code, at the same positions and without spin–orbit coupling, the layer's gap is 2.21 eV. The crystal's gap in HSE06 is 1.77 eV.", "In the DFT code's r²SCAN+U+rVV10, the layer's gap is 1.47 eV with spin–orbit coupling and 1.54 eV without. The run with the coupling was started with the spins along the layer's normal.", "The remaining notes are on the crystal's structure and ground state.", "The magnetic order is undecided, since the lowest states are too close to rank with confidence.", "The gap depends on the order: in r²SCAN+U+rVV10 and on the same k-points, another state, with opposed spins and no net moment, has a gap that is 0.23 eV wider."]}, "run_times": {"this_property": ["r²SCAN+U+rVV10 single point, 6 runs (8 atoms, spin-polarised): from 16 s to 19 s (both of those: 80 k-points) on 4 vCPUs (AMD EPYC), summing to 1.8 min.", "r²SCAN+U+rVV10 single point, 4 runs (8 atoms, 80 k-points, spin-polarised): 9 to 16 s each on 16 vCPUs, summing to 45 s.", "r²SCAN+U+rVV10 relaxation in a fixed cell, 3 runs (8 atoms, 16 k-points, spin-polarised, cell with vacuum): from 11 s to 13 s (both of those: 4 steps) on 16 vCPUs (AMD EPYC), summing to 35 s.", "r²SCAN+U+rVV10 single point with band energies, 5 runs (8 atoms, spin-polarised, cell with vacuum): from 12 s (12 k-points, bands at 14 k-points) to 28 s (16 k-points, bands at 42 k-points) on 16 vCPUs, summing to 95 s.", "HSE06 single point with band energies (8 atoms, 12 k-points, bands at 5 k-points, spin-polarised, cell with vacuum): 25 s on 32 vCPUs (AMD EPYC).", "HSE06 single point with band energies (8 atoms, 30 k-points, bands at 4 k-points, spin-polarised): 21 s on 16 vCPUs (AMD EPYC).", "r²SCAN+U+rVV10+SOC single point with band energies (8 atoms, 12 k-points, bands at 14 k-points, cell with vacuum): 22 s on 16 vCPUs (AMD EPYC).", "Together these used 79 vCPU-minutes."]}}